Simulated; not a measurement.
{"formula": "TiTaGaC", "space_group": "P-6m2", "property": "Bader charges", "method": {"name": "r²SCAN, with Bader's analysis of the density", "program": "our DFT code", "known_error": "In our tests on over 100 crystals, our DFT code's and VASP's mean charges of an element differed by 0.01 e in the median, and by about 0.3 e at most, in perchlorates, where our DFT code's match a calculation with all the electrons."}, "notes": ["Sites are numbered by element in the order of the structure's list, and are given only where an element's atoms differ by 0.05 e or more.", "A Bader charge is not an oxidation state: in a salt it's usually smaller, and in an alloy it also counts how the atoms share the space.", "Our own script averages the atoms' charges, and gives any maximum of the density on a bond between two like atoms of a non-metal or metalloid to those atoms.", "Electrons between the atoms, as in an electride, count as an atom's unless the density has a maximum there.", "The values leave out spin–orbit coupling."], "values": {"mean_charges_e": {"Ti": 1.51, "Ta": 1.32, "Ga": -0.81, "C": -2.02}, "charges_of_unlike_sites_e": {"Ga1": -0.67, "Ga2": -0.96}, "mean_basin_volumes_Å3": {"Ti": 9.6, "Ta": 13.8, "Ga": 20.0, "C": 11.9}}, "structure": {"cell": {"a": 3.074, "c": 13.503}, "sites": [["Ti", "2g", 0, 0, 0.3396], ["Ta", "2h", "1/3", "2/3", 0.1618], ["Ga", "1a", 0, 0, 0], ["Ga", "1d", "1/3", "2/3", 0.5], ["C", "2i", "2/3", "1/3", 0.2559]], "relaxed_in": "r²SCAN", "starting_structure": "a calculated one from the Open Quantum Materials Database"}, "ground_state": {"method": "r²SCAN", "program": "our DFT code", "energy_above_hull_meV_per_atom": 0, "magnetic_order": "none"}, "run_times": {"this_property": ["Our DFT code, r²SCAN single point with Bader charges (8 atoms, 1,024 k-points): 37 s on 4 vCPUs (AMD EPYC)."]}}